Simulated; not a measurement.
{"formula": "AgVTeO5", "space_group": "P2_1/c", "property": "surface energy and band edges", "of": {"face": "(0 0 1)", "termination": "2 O, with V at 0.43 Å beneath it as cut"}, "method": {"name": "r²SCAN on a slab, with HSE06 for the band edges that are marked so", "program": "dft", "known_error": "In our tests on ten faces, ionisation energies were on average 0.4 eV off in HSE06 and 0.8 in r²SCAN, and up to 1.1 and 1.7 too low (MgO), and seven faces' affinities 0.3 and 0.4 eV off on average, and up to 0.9 and 1.2; the surface energy is untested."}, "notes": ["The band edges are the crystal's own, and leave out the face's states in the gap.", "The cut breaks 3.0 Ag–O (2.36 Å), 3.0 Te–O (2.12 Å) and 3.0 V–O (1.82 Å) bonds per nm², besides 6.0 Ag–O (2.75 to 2.81 Å) contacts, for the two new faces together.", "The slab is bare and stoichiometric. A learned potential (PET-OMat) chose its cut and starting positions, from which r²SCAN relaxed it, with its middle held. A reconstruction may have been missed.", "The values leave out spin–orbit coupling.", "The remaining notes are on the crystal's structure and ground state.", "r²SCAN puts Cu's and Ag's filled d levels too high, so such a compound's gap is typically 0.8 to 1.5 eV too narrow, and can close."], "caution": "Some of these results are doubtful; see the notes after them.", "structure": {"cell": {"a": 5.73, "b": 11.64, "c": 6.83, "beta": 102.21}, "sites": [["Ag", "4e", 0.1982, 0.2181, 0.1971], ["V", "4e", 0.3199, 0.6221, 0.5854], ["Te", "4e", 0.2436, 0.5602, 0.101], ["O", "4e", 0.1246, 0.0895, 0.5164], ["O", "4e", 0.1367, 0.7113, 0.6685], ["O", "4e", 0.1601, 0.5503, 0.3593], ["O", "4e", 0.4363, 0.5216, 0.7762], ["O", "4e", 0.4605, 0.1963, 0.9761]], "relaxed_in": "r²SCAN", "starting_structure": "a calculated one from the Materials Project", "slab": {"atoms": 96, "thickness_A": 20.0, "surface_cell": {"a": 5.73, "b": 11.64, "gamma": 90.0}}}, "values": {"surface_energy_J_per_m2": 0.58, "ionisation_energy_eV": 6.79, "electron_affinity_eV": 4.14, "ionisation_energy_hse06_eV": 7.57, "electron_affinity_hse06_eV": 3.73, "gap_at_face_eV": 2.21, "filled_surface_states_above_valence_top_eV": 0.12, "empty_surface_states_below_conduction_bottom_eV": 0.31, "tensile_surface_stress_averaged_over_directions_N_per_m": 0.7, "outer_atoms_move_out_from_slab_middle_A": {"O": {"least": 0.15, "greatest": 0.8}}}, "ground_state": {"method": "r²SCAN", "program": "dft", "energy_above_hull_meV_per_atom": 0, "magnetic_order": "none"}, "notes_on_the_results": {"notes": ["Relaxing moves O atoms by up to 2.6 Å, so the values are of a face that has rearranged, and may no longer end as it was cut.", "Another cut of this face gives 0.51 J/m²."]}, "run_times": {"this_property": ["The learned potential PET-OMat, first guess at the structure, which DFT may not use (32 atoms): 10 s on 4 vCPUs (AMD EPYC).", "The learned potential PET-OMat, screening and relaxations of candidate slabs, 4 runs: from 3.8 min (at most 128 atoms, 1 face) to 25 min (at most 128 atoms, 15 faces) on 16 vCPUs, summing to 39 min.", "r²SCAN relaxation in a fixed cell, 8 runs (cell with vacuum): from 35 s (32 atoms, 9 k-points, 10 steps) to 2.6 min (96 atoms, 6 k-points, 10 steps) on 16 vCPUs (Intel Xeon), summing to 14 min.", "r²SCAN single point, 4 runs (32 atoms): from 28 s (6 k-points, cell with vacuum) to 67 s (12 k-points, cell with vacuum) on 4 vCPUs (Intel Xeon), summing to 2.9 min.", "r²SCAN single point, 11 runs: from 11 s (64 atoms, 3 k-points, cell with vacuum) to 80 s (96 atoms, 8 k-points, cell with vacuum) on 16 vCPUs, summing to 6.6 min.", "r²SCAN single point with band energies, 4 runs (cell with vacuum): from 78 s (96 atoms, 8 k-points, bands at 18 k-points) to 3.7 min (96 atoms, 8 k-points, bands at 22 k-points) on 16 vCPUs, summing to 11 min.", "r²SCAN single point with band energies, 2 runs (32 atoms, bands at 1 k-point): 23 s (18 k-points) and 25 s (24 k-points) on 4 vCPUs (Intel Xeon).", "HSE06 single point with band energies (32 atoms, 24 k-points, bands at 3 k-points): 1.7 min on 16 vCPUs (Intel Xeon).", "HSE06 single point, 4 runs (cell with vacuum): from 24 s (32 atoms, 6 k-points) to 6.1 min (64 atoms, 6 k-points) on 16 vCPUs, summing to 10 min.", "Together these used 22 vCPU-hours.", "These runs were for 4 cuts of its faces together."]}}